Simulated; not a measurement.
{"formula": "La2Cu4Ge3Si", "space_group": "P-4m2", "property": "Bader charges", "method": {"name": "r²SCAN, with Bader's analysis of the density", "program": "our DFT code", "known_error": "In our tests on over 100 crystals, our DFT code's and VASP's mean charges of an element differed by 0.01 e in the median, and by about 0.3 e at most, in perchlorates, where our DFT code's match a calculation with all the electrons."}, "notes": ["Sites are numbered by element in the order of the structure's list, and are given only where an element's atoms differ by 0.05 e or more.", "A Bader charge is not an oxidation state: in a salt it's usually smaller, and in an alloy it also counts how the atoms share the space.", "Our own script averages the atoms' charges, and gives any maximum of the density on a bond between two like atoms of a non-metal or metalloid to those atoms.", "Electrons between the atoms, as in an electride, count as an atom's unless the density has a maximum there."], "values": {"mean_charges_e": {"La": 1.53, "Cu": -0.29, "Ge": -0.54, "Si": -0.29}, "charges_of_unlike_sites_e": {"Cu1": -0.19, "Cu2": -0.19, "Cu3": -0.39, "Ge1": -0.33, "Ge2": -0.64}, "mean_basin_volumes_Å3": {"La": 21.2, "Cu": 14.8, "Ge": 19.6, "Si": 18.0}}, "structure": {"cell": {"a": 4.231, "c": 9.959}, "sites": [["La", "2g", 0, 0.5, 0.2499], ["Cu", "1a", 0, 0, 0], ["Cu", "1b", 0.5, 0.5, 0], ["Cu", "2g", 0, 0.5, 0.6223], ["Ge", "1c", 0.5, 0.5, 0.5], ["Ge", "2g", 0, 0.5, 0.8703], ["Si", "1d", 0, 0, 0.5]], "relaxed_in": "r²SCAN", "starting_structure": "a calculated one from the Alexandria database"}, "ground_state": {"method": "r²SCAN", "program": "our DFT code", "energy_above_hull_meV_per_atom": 45, "magnetic_order": "none"}, "run_times": {"this_property": ["Our DFT code, r²SCAN single point with Bader charges (10 atoms, 486 k-points): 51 s on 4 vCPUs (AMD EPYC)."]}}